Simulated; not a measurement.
{"formula": "MgHf5Co6", "space_group": "Immm", "property": "Bader charges", "method": {"name": "r²SCAN, with Bader's analysis of the density", "program": "our DFT code", "known_error": "In our tests on over 100 crystals, our DFT code's and VASP's mean charges of an element differed by 0.01 e in the median, and by about 0.3 e at most, in perchlorates, where our DFT code's match a calculation with all the electrons."}, "notes": ["Sites are numbered by element in the order of the structure's list, and are given only where an element's atoms differ by 0.05 e or more.", "A Bader charge is not an oxidation state: in a salt it's usually smaller, and in an alloy it also counts how the atoms share the space.", "Our own script averages the atoms' charges, and gives any maximum of the density on a bond between two like atoms of a non-metal or metalloid to those atoms.", "Electrons between the atoms, as in an electride, count as an atom's unless the density has a maximum there.", "The values leave out spin–orbit coupling.", "The remaining notes are on the crystal's structure and ground state.", "r²SCAN puts the magnetic metals Cr, Fe and Co too low in energy beside many of their compounds, so one that has been made can seem unstable, most of all where that element is among its competing phases.", "r²SCAN can give a metal moments that are too large, or that the real one lacks, and can choose the wrong order."], "structure": {"cell": {"a": 4.436, "b": 6.293, "c": 13.312}, "sites": [["Mg", "2a", 0, 0, 0], ["Hf", "2d", 0.5, 0, 0.5], ["Hf", "4i", 0, 0, 0.3317], ["Hf", "4j", 0.5, 0, 0.1599], ["Co", "4h", 0, 0.2377, 0.5], ["Co", "8l", 0, 0.2561, 0.1708]], "relaxed_in": "r²SCAN", "starting_structure": "a calculated one from the Alexandria database"}, "values": {"mean_charges_e": {"Mg": 1.56, "Hf": 1.38, "Co": -1.41}, "charges_of_unlike_sites_e": {"Co1": -1.49, "Co2": -1.37}, "mean_basin_volumes_Å3": {"Mg": 5.5, "Hf": 14.0, "Co": 18.4}}, "ground_state": {"method": "r²SCAN", "program": "our DFT code", "energy_above_hull_meV_per_atom": 3, "magnetic_order": "ferromagnetic"}, "run_times": {"this_property": ["Our DFT code, r²SCAN single point with Bader charges (12 atoms, 480 k-points, spin-polarised): 2.0 min on 16 vCPUs (Intel Xeon)."]}}